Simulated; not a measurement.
{"formula": "SrGa2S4", "space_group": "Cccm", "property": "vacancy", "of": {"defect": "S vacancy", "site": ["S", "8l", 0.2318, 0.9133, 0], "charge": 0}, "method": {"name": "r²SCAN supercell, relaxed in a fixed cell", "program": "dft", "known_error": "In 25 pure metals the vacancy's energy was 0.3 eV from the measured one on average and up to 1.1 eV off, and five vacancies other than O's in compounds with a gap were 0.2 to 1.1 eV too low; no alloy or metallic compound was checked, and of magnetic compounds only two oxides, whose O vacancies were 0.3 and 0.9 eV too high."}, "notes": ["It is in a supercell of 70 atoms that repeats every 10.5 Å.", "In the compound the chemical potential of S is at most its element's, and wherever it is lower, the vacancy costs less by as much.", "Only the neutral defect was calculated, though in a crystal with a gap a charged one may cost less.", "An element's sites are numbered in the order in which the structure lists them.", "The remaining notes are on the crystal's structure and ground state.", "A real form can lie above another if it is made at high pressure or temperature. DFT can also misrank two forms, as r²SCAN puts rutile above anatase, and hcp Co above bcc.", "The gap in r²SCAN is typically 20 to 30% too narrow, by our tests."], "caution": "The crystal's structure or ground state is in some doubt; see the notes after the results.", "values": {"formation_energy_with_its_atom_put_in_its_element_eV": 2.98, "the_same_with_no_atom_moved_eV": 3.64, "element_as": "orthorhombic S₈ (space group Fddd)", "change_of_net_moment_muB": 0.0}, "structure": {"cell": {"a": 6.023, "b": 10.508, "c": 10.562}, "sites": [["Sr", "4a", 0, 0, 0.25], ["Ga", "8l", 0.0012, 0.2629, 0], ["S", "8k", 0.25, 0.25, 0.1636], ["S", "8l", 0.2318, 0.9133, 0]], "relaxed_in": "r²SCAN", "starting_structure": "a calculated one from the Materials Project"}, "ground_state": {"method": "r²SCAN", "program": "dft", "energy_above_hull_meV_per_atom": 14, "magnetic_order": "none"}, "notes_on_the_results": {"notes": ["Of the sites that DFT relaxed, the cheapest is S2.", "Relaxing moves the nearest atoms: 2 Ga by 0.15 to 0.27 Å inwards. The only distance that shortens by 0.4 Å or more, to under 3.6 Å, is Ga–Ga, from 3.04 to 2.52 Å.", "The crystal's gap in r²SCAN is 3.14 eV, and the vacancy leaves 2.0 electrons in it, about 0.6 eV above the valence band.", "A learned potential (PET-OMat) gave DFT its first guesses, and found no other low minimum by pushing the atoms around this vacancy. From the undistorted crystal, DFT reached the same energy. Also relaxed: S1, 0.01 eV higher (its largest move is Ga's 0.26 Å, its shortest new contact is Ga–Ga at 2.51 Å and its highest filled level lies about 0.6 eV above the valence band).", "The remaining notes are on the crystal's structure and ground state.", "The crystal lies 14 meV per atom above another structure of this formula, one from the Materials Project in space group Fddd."]}, "run_times": {"this_property": ["The learned potential PET-OMat, relaxations of a supercell with a vacancy (69 atoms, 2 defect positions): 50 s on 16 vCPUs (AMD EPYC).", "r²SCAN relaxation in a fixed cell, 4 runs (6 k-points): from 33 s (69 atoms, 5 steps) to 46 s (69 atoms, 9 steps) on 16 vCPUs (AMD EPYC), summing to 2.4 min.", "r²SCAN single point, 10 runs (69 atoms): from 22 s (6 k-points) to 53 s (6 k-points, spin-polarised) on 16 vCPUs, summing to 6.1 min.", "r²SCAN single point, 2 runs (14 atoms): 9 s (30 k-points) and 11 s (75 k-points) on 4 vCPUs (AMD EPYC).", "Together these used 2.5 vCPU-hours.", "Its runs, timed or not, include those on the perfect crystal, but not any shared ones behind its element's energy."]}}